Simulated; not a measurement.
{"formula": "Y6Pt13Ga4", "space_group": "Im-3m", "property": "plasma frequency and Fermi velocity", "method": {"name": "r²SCAN", "program": "The DFT code and BoltzTraP2 26.3.1", "known_error": "In our tests on 28 metals, its plasma frequencies missed the measured ones by 13% in the median and were mostly too high, most of all in the magnets Fe and FeSn, at 1.7 and 2.6 times the measured."}, "notes": ["BoltzTraP2 interpolated the bands from 145 irreducible k-points. The sums over the Fermi surface are at 300 K, without spin–orbit coupling. The plasma frequency is Drude's, unscreened. All electrons are taken to have one mean free path λ, which isn't calculated. Correlations that make electrons heavier are left out."], "structure": {"cell": {"a": 9.498}, "sites": [["Y", "12e", 0.3009, 0, 0], ["Pt", "2a", 0, 0, 0], ["Pt", "24h", 0, 0.3218, 0.3218], ["Ga", "8c", 0.25, 0.25, 0.25]], "relaxed_in": "r²SCAN", "starting_structure": "a measured one from the Crystallography Open Database"}, "values": {"plasma_frequency_eV": 2.77, "rms_fermi_velocity_1e5_m_per_s": 4.46, "resistivity_times_mean_free_path_1e-16_ohm_m2": 30.3}, "ground_state": {"method": "r²SCAN", "program": "dft", "energy_above_hull_meV_per_atom": 0, "magnetic_order": "none"}, "notes_on_the_results": {"notes": ["On their own k-mesh, these sums have 0.28 states per eV and atom at the Fermi level."]}, "run_times": {"this_property": ["r²SCAN single point with band energies, 7 runs (23 atoms, 5×5×5 k-mesh): from 12 s (bands at 16 k-points) to 63 s (bands at 320 k-points) on 16 vCPUs (AMD EPYC), summing to 4.6 min.", "BoltzTraP2, band interpolation and Boltzmann transport, 4 runs (23 atoms): from 3 s (10 bands, 16 irreducible k-points) to 4 s (10 bands, 145 irreducible k-points) on 4 vCPUs, summing to 14 s.", "Together these used 74 vCPU-minutes."]}}